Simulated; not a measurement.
{"formula": "Sc4CS", "space_group": "Imma", "property": "Bader charges", "method": {"name": "r²SCAN, with Bader's analysis of the density", "program": "our DFT code", "known_error": "In our tests on over 100 crystals, our DFT code's and VASP's mean charges of an element differed by 0.01 e in the median, and by about 0.3 e at most, in perchlorates, where our DFT code's match a calculation with all the electrons."}, "notes": ["Sites are numbered by element in the order of the structure's list, and are given only where an element's atoms differ by 0.05 e or more.", "A Bader charge is not an oxidation state: in a salt it's usually smaller, and in an alloy it also counts how the atoms share the space.", "Our own script averages the atoms' charges, and gives any maximum of the density on a bond between two like atoms of a non-metal or metalloid to those atoms.", "Electrons between the atoms, as in an electride, count as an atom's unless the density has a maximum there."], "structure": {"cell": {"a": 6.838, "b": 6.996, "c": 9.73}, "sites": [["Sc", "8h", 0, 0.029, 0.2586], ["Sc", "8i", 0.2382, 0.25, 0.4836], ["C", "4c", 0.25, 0.25, 0.25], ["S", "4a", 0, 0, 0]], "relaxed_in": "r²SCAN", "starting_structure": "a calculated one from the Alexandria database"}, "values": {"mean_charges_e": {"Sc": 1.18, "C": -2.94, "S": -1.8}, "charges_of_unlike_sites_e": {"Sc1": 1.35, "Sc2": 1.02}, "mean_basin_volumes_Å3": {"Sc": 16.6, "C": 24.6, "S": 25.4}}, "ground_state": {"method": "r²SCAN", "program": "our DFT code", "energy_above_hull_meV_per_atom": 51, "magnetic_order": "none"}, "run_times": {"this_property": ["Our DFT code, r²SCAN single point with Bader charges (12 atoms, 400 k-points): 25 s on 16 vCPUs (AMD EPYC)."]}}